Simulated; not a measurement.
{"material": "amorphous Fe₆₇Co₁₇P₁₁W₅", "nominal_atomic_percent": {"Co": 17.0, "Fe": 67.0, "P": 11.0, "W": 5.0}, "how_its_cells_were_made": "The learned potential PET-OMat-S 1.0 cooled 4 melts of about 100 atoms (starting temperature 1700 K) at 18 to 19 K/ps, with its pressure corrected to DFT's, to 45% of their starting temperature, and then to 300 K in a few ps. VASP, in r²SCAN at one k-point, with collinear spin from a ferromagnetic start, then relaxed each glass's atoms and volume at 0 K. So fast a quench leaves more disorder than a real glass has, and the composition may really crystallise or unmix.", "cell": "Number 3 of 4. One cell's values scatter about the glass's.", "atoms_in_the_cell": {"Co": 17, "Fe": 67, "P": 11, "W": 5}, "structure": {"method": "A learned potential's quench, relaxed in r²SCAN by VASP.", "cubic_cell_side_angstrom": 10.579, "positions_angstrom": {"Co": [[3.97, 6.88, 2.87], [8.08, 4.76, 4.9], [1.05, 3.78, 10.37], [0.44, 8.18, 5.7], [6.92, 0.22, 0.16], [3.27, 3.19, 8.61], [9.55, 4.46, 0.88], [8.28, 3.14, 2.74], [10.14, 2.16, 1.18], [7.66, 8.87, 1.82], [9.37, 4.73, 7.41], [3.95, 6.65, 0.34], [8.53, 1.06, 4.76], [7.29, 1.61, 8.56], [4.78, 6.47, 6.24], [4.17, 0.22, 0.61], [0.01, 7.71, 10.28]], "Fe": [[1.93, 0.5, 1.58], [6.01, 4.39, 3.11], [1.81, 2.93, 2.37], [7.9, 4.45, 9.31], [6.71, 0.28, 6.46], [1.29, 9.78, 9.91], [5.1, 4.23, 0.08], [0.23, 6.93, 7.78], [0.65, 2.99, 7.05], [0.9, 9.58, 3.44], [10.49, 1.39, 3.32], [0.77, 0.93, 8.17], [3.19, 0.74, 9.03], [10.36, 4.15, 3.17], [8.08, 0.87, 2.17], [4.01, 1.64, 2.57], [9.1, 6.76, 6.06], [3.08, 4.21, 6.4], [7.78, 9.64, 8.33], [3.53, 9.54, 3.09], [5.29, 1.95, 9.75], [4.83, 8.63, 1.18], [2.28, 0.91, 4.0], [8.35, 5.71, 2.71], [10.14, 7.78, 2.1], [1.89, 9.4, 7.6], [4.3, 10.12, 7.15], [9.78, 2.87, 9.04], [5.68, 3.81, 8.28], [1.86, 7.47, 3.74], [6.25, 6.13, 9.69], [3.24, 2.55, 0.4], [3.81, 2.99, 4.44], [8.44, 7.71, 3.98], [8.42, 6.63, 0.43], [2.15, 7.14, 9.26], [6.54, 8.41, 10.24], [0.43, 5.09, 5.69], [9.01, 9.49, 5.8], [5.96, 2.39, 1.54], [2.58, 9.42, 5.37], [6.39, 6.47, 4.42], [10.09, 9.26, 7.96], [7.13, 8.14, 6.22], [6.13, 6.5, 1.65], [9.14, 1.04, 7.19], [4.59, 0.51, 4.84], [2.07, 5.05, 3.84], [5.78, 0.02, 2.42], [3.82, 8.84, 9.53], [2.22, 6.59, 6.28], [4.1, 5.74, 8.43], [1.51, 4.91, 8.2], [7.63, 3.07, 6.77], [1.37, 2.92, 4.81], [10.25, 10.08, 1.24], [9.38, 0.55, 9.76], [5.73, 8.08, 8.03], [5.72, 4.17, 5.66], [8.42, 7.2, 8.59], [7.02, 9.87, 4.27], [9.58, 2.99, 5.25], [7.92, 2.44, 0.16], [4.94, 8.68, 5.27], [5.04, 2.1, 6.77], [3.77, 4.56, 2.07], [0.44, 0.37, 5.71]], "P": [[5.62, 10.37, 8.93], [9.21, 9.82, 3.35], [3.6, 7.94, 7.35], [10.17, 5.51, 9.57], [1.1, 1.58, 10.28], [10.38, 6.37, 3.9], [5.82, 8.31, 3.14], [7.23, 4.53, 1.04], [4.19, 5.33, 4.48], [2.9, 4.84, 10.28], [8.79, 8.97, 10.35]], "W": [[2.1, 8.38, 1.26], [2.68, 1.38, 6.5], [6.93, 5.72, 7.16], [1.44, 5.88, 1.45], [6.42, 2.12, 4.28]]}}, "density": {"method": "The volume that VASP's r²SCAN gave after the learned potential's quench.", "known_error": "Against 31 measured amorphous metals it was 3% high on average, and its root-mean-square error in a change was 9%.", "g_per_cm3": 8.42}}